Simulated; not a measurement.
{"formula": "Tl10Hg3Cl16", "space_group": "I4/m", "property": "pair of antisites", "of": {"defect": "Hg and Tl on each other's sites", "charge": 0}, "method": {"name": "r²SCAN+rVV10 supercell, relaxed in a fixed cell", "program": "dft", "known_error": "It wasn't checked against measurement; in our tests larger cells changed it by up to 0.52 eV, and may change it by more where the two atoms aren't neighbours or leave their sites."}, "notes": ["Two nearby atoms of unlike elements, from among Hg and Tl, were exchanged in a supercell of 87 atoms that repeats every 11.7 Å, and all atoms were relaxed in the fixed cell.", "Only the neutral defect was calculated, though in a crystal with a gap a charged one may cost less.", "An element's sites are numbered in the order in which the structure lists them.", "The values leave out spin–orbit coupling.", "The remaining notes are on the crystal's structure and ground state.", "Without spin–orbit coupling, the gap in r²SCAN+rVV10 of a halide of Tl or Pb is typically about 10% too narrow."], "structure": {"cell": {"a": 8.306, "c": 23.699}, "sites": [["Tl", "4e", 0, 0, 0.2632], ["Tl", "16i", 0.1326, 0.3363, 0.4105], ["Hg", "2a", 0, 0, 0], ["Hg", "4d", 0, 0.5, 0.25], ["Cl", "4e", 0, 0, 0.1002], ["Cl", "4e", 0, 0, 0.3993], ["Cl", "8h", 0.1512, 0.3257, 0], ["Cl", "16i", 0.173, 0.665, 0.3148]], "relaxed_in": "r²SCAN+rVV10", "starting_structure": "a calculated one from the Materials Project"}, "values": {"energy_to_exchange_two_nearby_atoms_eV": 1.52}, "ground_state": {"method": "r²SCAN+rVV10", "program": "dft", "energy_above_hull_meV_per_atom": 9, "magnetic_order": "none"}, "notes_on_the_results": {"notes": ["The cheapest pair is Hg2–Tl2 (4.19 Å), whose exchange takes 1.52 eV.", "The mean distance to the atoms that were nearest to each site goes from 2.51 to 2.69 Å with Tl on Hg2's site (4 Cl) and from 3.18 to 3.04 Å with Hg on Tl2's site (5 Cl, which end at 2.54 to 3.69 Å). Those atoms are each site's nearest before the swap, and needn't be so afterwards. The distances that shorten by 0.4 Å or more, to under 3.6 Å, are 1 Hg–Tl from 4.19 to 2.75 Å, 1 Cl–Hg from 3.09 to 2.54 Å, 1 Cl–Tl from 3.56 to 3.10 Å, 1 Cl–Hg from 4.18 to 3.36 Å, 1 Cl–Hg from 4.18 to 3.50 Å, 1 Cl–Cl from 3.97 to 3.46 Å and 1 more, which may include new bonds. In all, 1 Tl and 4 Cl move by 0.6 to 1.1 Å.", "The crystal's gap in r²SCAN+rVV10 is 2.70 eV, and the swap leaves 2.0 empty states in it, about 2.0 eV above the valence band.", "A learned potential (PET-OMat) gave DFT its first guesses, and found no other low minimum by pushing the atoms around this pair, leaving aside any in which it goes back. Also relaxed: Hg2–Tl1 (4.16 Å), 0.08 eV higher; Hg1–Tl1 (6.24 Å), 0.23 eV higher; Hg1–Tl2 (3.96 Å), 0.28 eV higher."]}, "run_times": {"this_property": ["The learned potential PET-OMat, relaxations of a supercell with an antisite pair (87 atoms, 4 defect positions): 2.7 min on 16 vCPUs (AMD EPYC).", "r²SCAN+rVV10 relaxation in a fixed cell, 5 runs (87 atoms, 3 k-points): from 45 s (7 steps) to 1.9 min (8 steps) on 16 vCPUs, summing to 6.5 min.", "r²SCAN+rVV10 single point, 13 runs: from 12 s (29 atoms, 9 k-points) to 2.3 min (87 atoms, 12 k-points) on 16 vCPUs, summing to 15 min.", "Together these used 6.5 vCPU-hours.", "Its runs, timed or not, include those on the perfect crystal."]}}